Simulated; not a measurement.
{"formula": "ZnSc2S4", "space_group": "Fd-3m", "property": "point defect", "of": {"defect": "Zn vacancy"}, "method": {"name": "HSE06 supercell at one k-point, with the atoms held where r²SCAN left them after a search in PBEsol, and corrected for its size", "program": "VASP 6.6.1, with our DFT code for the band gap and the permittivities, and pydefect 0.10.1 for the correction", "known_error": "This sort of defect wasn't checked systematically, but donors' levels deeper than 0.1 eV were 0.3 eV from measured ones on average, and anion vacancies' 0.5 eV."}, "notes": ["VASP then ran HSE06 on six of the defect's structures and on the perfect cell, with the atoms held. Those are the states that were stable in r²SCAN or might become so, and the hybrid hasn't tested any other charge. The valence-band top is the perfect cell's highest level, moved by r²SCAN's step from its k-point to the true top, and the gap of 1.6 eV is HSE06's by our DFT code.", "At a charge of 0 or above, the vacancy's holes can bond the anions around it in many ways. So further starting structures brought those anions together, or moved one towards the empty site. The most promising new structures, if any, were also relaxed in r²SCAN, and count where it finds them clearly lower. A still lower one isn't ruled out.", "Only the nearest neighbours are listed, so longer bonds may be left out."], "caution": "The crystal's structure or ground state is in some doubt; see the notes after the results.", "structure": {"origin_choice": 2, "cell": {"a": 10.491}, "sites": [["Zn", "8a", 0.125, 0.125, 0.125], ["Sc", "16d", 0.5, 0.5, 0.5], ["S", "32e", 0.2545, 0.2545, 0.2545]], "relaxed_in": "r²SCAN", "starting_structure": "a calculated one from the Materials Project"}, "values": {"host_band_gap_eV": 1.57, "stable_charges": [2, -2], "transition_levels": [{"charges": "+2/-2", "above_valence_band_eV": 0.5, "below_conduction_band_eV": 1.07}]}, "ground_state": {"method": "r²SCAN", "program": "our DFT code", "energy_above_hull_meV_per_atom": 3, "magnetic_order": "none"}, "notes_on_the_results": {"notes": ["Charges from +4 to −2 were calculated, in a supercell of 56 atoms whose images lie 10.5 Å apart. There, at one mean-value k-point, away from Γ, VASP relaxed 25 defect structures with PBEsol, and then, with r²SCAN, the best at each charge that the defect held. A relaxation stops, often at its first step in the second functional, once it is predicted to gain under 4 meV more in the first or 8 meV in the second, and that gain is counted. One that runs out of steps may have up to 50 meV left. The size correction (after Kumagai and Oba) uses a static permittivity of 15.4.", "As the Fermi level rises through the gap, the defect's charge goes from +2 to −2. (+2/−2) lies 0.50 eV above the valence-band top and 1.07 eV below the conduction-band bottom. It takes more than one electron at once (negative U), and there the charge +1 lies 0.79 eV higher, 0 lies 0.75 eV higher by a hydrogen-like estimate and −1 lies 0.30 eV higher by a hydrogen-like estimate.", "Counting from the valence-band top, the study from r²SCAN's energies, in the same gap, has (+2/−2) at 0.40 eV.", "At a charge of −2, its 4 nearest S (at first 2.35 Å away) move about 0.05 Å outwards. At a charge of +2, one S atom nearby moves 2.2 Å, into the empty site, and then has 2 S at 2.08 Å.", "The remaining notes are on the crystal's structure and ground state.", "Learned potentials relaxed some other structures of this formula and put them higher, and DFT didn't calculate them, so one may still be lower.", "At its size, the gap in r²SCAN is typically 20 to 40% too narrow, by our tests, and can be under half the real one."]}, "run_times": {"this_property": ["Our DFT code, r²SCAN single point (14 atoms, 3×3×3 k-mesh): 7 s on 4 vCPUs (AMD EPYC).", "Our DFT code, HSE06 single point (14 atoms, 4×4×4 k-mesh): 33 s on 16 vCPUs (AMD EPYC).", "Our DFT code, r²SCAN single point with band energies (14 atoms, 4×4×4 k-mesh, bands at 4 k-points): 10 s on 4 vCPUs (AMD EPYC).", "Our DFT code, r²SCAN DFPT Γ-point phonons, permittivity and Born charges with their ground state (14 atoms, 5×5×5 k-mesh, further k-points of its own for the field's response): 49 s on 16 vCPUs (AMD EPYC).", "pydefect, finite-size charge corrections, 33 runs: 2 to 5 s each on 4 vCPUs, summing to 79 s.", "Its runs, timed or not, include those on the perfect crystal, and the semilocal search for the defect's structures."]}}